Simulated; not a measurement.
{"formula": "K2FeF5·H2O", "space_group": "C2/c", "property": "dielectric response", "method": {"name": "r²SCAN+U (U = 2.5 eV on Fe) finite displacements for the vibrations and the Born charges, by forces and Berry phases, and HSE06 perturbation theory for the electronic permittivity, at 0 K, in its magnetic order", "program": "dft", "known_error": "In our tests of this method on magnetic insulators in which HSE06 gave a value, most of them with a U, the electronic permittivity was typically 5% from the measured one (12 crystals, whose mean errors reached 10%), and the static one typically 7% (15, many measured at room temperature, whose mean errors reached 21%), but no tested crystal was molecular or hydrogen-bonded."}, "notes": ["Perturbation theory here doesn't take r²SCAN with spin, so the electronic permittivity is HSE06's, on the same structure.", "Harmonic stretches of bonds to H lie several per cent above the real ones.", "The indices and the reflectance, at normal incidence, hold well below the gap and above the vibrations, and the polarisability is by Clausius and Mossotti's relation. A single permittivity is a mean over directions, and the single index and the reflectance follow from the mean electronic permittivity. The principal indices are listed lowest first, and the birefringence is their spread.", "Tensors have x along a and y in the plane of a and b, and a Born tensor is that of the atom at its site's listed position, with a row for each direction of the field. An element's sites are numbered in the structure's order.", "The listed frequencies are harmonic, at Γ and transverse, with each degenerate set given once, and a negative one is imaginary. Stability away from Γ wasn't calculated.", "The remaining notes are on the crystal's structure and ground state.", "In our tests on five chlorides and bromides, the gap in r²SCAN with a U was up to 1.5 eV too narrow. We have tested no fluoride, whose gap may be several eV too narrow.", "r²SCAN+U can choose the wrong magnetic order, or give one to a crystal that really has none."], "values": {"static_permittivity": null, "electronic_permittivity": 2.05, "ionic_permittivity": null, "refractive_index": 1.43, "principal_refractive_indices": [1.422, 1.425, 1.452], "birefringence": 0.03, "reflectance_below_the_gap": 0.032, "electronic_polarisability_Å3_per_formula_unit": 9.25, "static_permittivity_tensor": null, "electronic_permittivity_tensor": [[2.04, 0, -0.04], [0, 2.03, 0], [-0.04, 0, 2.09]], "born_charges_e": [{"site": "K", "mean": 1.17, "tensor": [[1.19, -0.03, -0.02], [-0.03, 1.2, 0.07], [0.01, 0.04, 1.12]]}, {"site": "Fe", "mean": 3.06, "tensor": [[3.05, 0, -0.01], [0, 3.0, 0], [0.07, 0, 3.13]]}, {"site": "O", "mean": -1.22, "tensor": [[-0.9, 0, 0.17], [0, -1.34, 0], [0.31, 0, -1.43]]}, {"site": "H", "mean": 0.69, "tensor": [[0.5, -0.17, -0.25], [-0.24, 0.46, 0.46], [-0.39, 0.45, 1.12]]}, {"site": "F1", "mean": -1.08, "tensor": [[-0.86, 0, 0.01], [0, -1.49, 0], [0, 0, -0.87]]}, {"site": "F2", "mean": -1.16, "tensor": [[-0.84, 0.07, -0.06], [0.09, -0.87, -0.21], [-0.04, -0.15, -1.77]]}, {"site": "F3", "mean": -1.09, "tensor": [[-1.5, -0.04, 0.24], [-0.02, -0.87, -0.04], [0.22, -0.01, -0.89]]}], "infrared_active_frequencies_cm-1": [32, 99, 111, 120, 122, 142, 143, 148, 160, 166, 193, 218, 241, 250, 255, 259, 269, 346, 361, 417, 437, 456, 479, 509, 712, 831, 842, 1595, 3255, 3268], "permittivity_that_each_adds": null, "other_optical_frequencies_cm-1": [-30, 67, 83, 99, 106, 125, 133, 133, 139, 148, 153, 160, 174, 186, 190, 240, 248, 254, 265, 266, 340, 355, 388, 452, 474, 487, 513, 722, 839, 866, 1602, 3226, 3266], "highest_polar_longitudinal_frequency_cm-1": 3338}, "structure": {"cell": {"a": 9.714, "b": 7.879, "c": 7.868, "beta": 97.92}, "sites": [["K", "8f", 0.2027, 0.004, 0.0381], ["Fe", "4e", 0, 0.2958, 0.25], ["O", "4e", 0, 0.5581, 0.25], ["H", "8f", 0.0293, 0.3729, 0.6564], ["F", "4e", 0, 0.0512, 0.25], ["F", "8f", 0.0793, 0.2959, 0.4911], ["F", "8f", 0.1843, 0.3063, 0.1871]], "relaxed_in": "r²SCAN+U (U = 2.5 eV on Fe)", "starting_structure": "a calculated one from the Materials Project"}, "ground_state": {"method": "r²SCAN+U", "program": "dft", "energy_above_hull_meV_per_atom": 2, "magnetic_order": "antiferromagnetic"}, "notes_on_the_results": {"notes": ["The static permittivity is too unsure to count as a result. A polar vibration, at 32 cm⁻¹, is too near zero to tell whether the crystal would distort, since for such a vibration a real frequency under 33 cm⁻¹ can't be told from an imaginary one. As calculated, the static permittivity would be 4.54 along b, and from 5.72 to 12.1 in the plane of a and c, with a mean of 7.46.", "The lowest optical vibration's kinetic energy is 62% O, 20% F and 12% Fe, and the highest one's 96% H.", "By site, the lowest vibration's kinetic energy is 62% O, 12% Fe and 11% F3.", "The structure's symmetry forbids piezoelectricity.", "For comparison, the crystal was relaxed again and calculated wholly in PBEsol, with a U of 3.5 eV on Fe. Its volume there is 0.3% larger. Its gap on the k-mesh is then 3.02 eV. That gives a mean electronic permittivity of 2.24 and no firm static one, with the lowest vibration at 39i cm⁻¹. That relaxation, and any run in PBEsol with phonons or Berry phases, count in this record's times, but not in its values."]}, "run_times": {"this_property": ["r²SCAN+U finite-difference Γ-point phonons with their ground state (22 atoms, 32 k-points, spin-polarised): 12 min on 16 vCPUs (Intel Xeon).", "r²SCAN+U single point with Berry-phase polarisation, 34 runs (22 atoms, 48 k-points, spin-polarised): 9 to 34 s each on 16 vCPUs, summing to 11 min.", "HSE06 single point (22 atoms, 8 k-points, spin-polarised): 24 s on 16 vCPUs (Intel Xeon).", "HSE06 DFPT permittivity and Born charges with their ground state (22 atoms, 8 k-points, further k-points of its own for the field's response, spin-polarised): 3.5 min on 16 vCPUs (AMD EPYC).", "PBEsol+U single point (22 atoms, 32 k-points, spin-polarised): 23 s on 4 vCPUs (AMD EPYC).", "PBEsol+U single point (22 atoms, 147 k-points, spin-polarised): 22 s on 16 vCPUs (AMD EPYC).", "PBEsol+U relaxation (22 atoms, 32 k-points, spin-polarised, 7 steps): 19 s on 16 vCPUs (AMD EPYC).", "PBEsol+U single point with band energies, 2 runs (22 atoms, 147 k-points, spin-polarised): 37 s (bands at 85 k-points) and 37 s (bands at 59 k-points) on 16 vCPUs (AMD EPYC).", "PBEsol+U DFPT Γ-point phonons, permittivity and Born charges with their ground state (22 atoms, 36 k-points, further k-points of its own for the field's response, spin-polarised): 91 s on 16 vCPUs (AMD EPYC).", "Together these used 7.9 vCPU-hours."]}}